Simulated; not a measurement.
{"formula": "Mg5NiPt6", "space_group": "Immm", "property": "plasma frequency and Fermi velocity", "method": {"name": "r²SCAN", "program": "The DFT code and BoltzTraP2 26.3.1", "known_error": "In our tests on 28 metals, its plasma frequencies missed the measured ones by 13% in the median and were mostly too high, most of all in the magnets Fe and FeSn, at 1.7 and 2.6 times the measured."}, "notes": ["BoltzTraP2 interpolated the bands from 10914 irreducible k-points. The sums over the Fermi surface are at 300 K, without spin–orbit coupling. The plasma frequency is Drude's, unscreened. All electrons are taken to have one mean free path λ, which isn't calculated. Correlations that make electrons heavier are left out.", "These are the figures of the magnetic order that is given, and can change much with that order.", "The remaining notes are on the crystal's structure and ground state.", "A non-collinear magnetic order, of which none was calculated, may be lower.", "r²SCAN can give a metal moments that are too large, or that the real one lacks, and can choose the wrong order."], "caution": "The crystal's structure or ground state is in some doubt; see the notes after the results.", "structure": {"cell": {"a": 4.114, "b": 7.095, "c": 12.343}, "sites": [["Mg", "2a", 0, 0, 0], ["Mg", "4i", 0, 0, 0.3376], ["Mg", "4j", 0.5, 0, 0.1658], ["Ni", "2d", 0.5, 0, 0.5], ["Pt", "4h", 0, 0.2443, 0.5], ["Pt", "8l", 0, 0.2534, 0.1647]], "relaxed_in": "r²SCAN", "starting_structure": "a calculated one from the Alexandria database"}, "values": {"plasma_frequency_eV": 3.63, "rms_fermi_velocity_1e5_m_per_s": 4.8, "resistivity_times_mean_free_path_1e-16_ohm_m2": 20.2, "lowest_plasma_frequency_eV": 2.74, "highest_plasma_frequency_eV": 4.3, "resistivity_times_mean_free_path_along_best_axis_1e-16_ohm_m2": 16.0, "resistivity_times_mean_free_path_along_worst_axis_1e-16_ohm_m2": 31.7}, "ground_state": {"method": "r²SCAN", "program": "dft", "energy_above_hull_meV_per_atom": 22, "magnetic_order": "antiferromagnetic", "kind_of_order_is_decided_in_this_method": false}, "notes_on_the_results": {"notes": ["The plasma frequency is 4.30 eV along b, 3.70 along a and 2.74 along c, with a root mean square of 3.63. On their own k-mesh, these sums have 0.33 states per eV and atom at the Fermi level.", "The resistivity times λ is 16.0 × 10⁻¹⁶ Ω m² along b, 18.3 along a and 31.7 along c, with a harmonic mean of 20.2.", "The remaining notes are on the crystal's structure and ground state.", "The magnetic order is undecided, since the lowest states are too close to rank with confidence."]}, "run_times": {"this_property": ["r²SCAN single point with band energies, 70 runs (24 atoms, 288 k-points, spin-polarised): from 71 s (bands at 74 k-points) to 4.3 min (bands at 286 k-points) on 16 vCPUs (AMD EPYC), summing to 3.2 h.", "BoltzTraP2, band interpolation and Boltzmann transport, 4 runs (24 atoms, 18 bands): from 6 s (74 irreducible k-points) to 15 s (1,202 irreducible k-points) on 4 vCPUs (AMD EPYC), summing to 38 s.", "BoltzTraP2, band interpolation and Boltzmann transport, 2 runs (24 atoms, 18 bands): 48 s (3,727 irreducible k-points) and 5.3 min (10,914 irreducible k-points) on 32 vCPUs (AMD EPYC).", "Together these used 55 vCPU-hours."]}}